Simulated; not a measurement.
{"formula": "Bi3ScS6", "space_group": "P2_1/m", "property": "Bader charges", "method": {"name": "r²SCAN+rVV10, with Bader's analysis of the density", "program": "our DFT code", "known_error": "In our tests on over 100 crystals, our DFT code's and VASP's mean charges of an element differed by 0.01 e in the median, and by about 0.3 e at most, in perchlorates, where our DFT code's match a calculation with all the electrons."}, "notes": ["Sites are numbered by element in the order of the structure's list, and are given only where an element's atoms differ by 0.05 e or more.", "A Bader charge is not an oxidation state: in a salt it's usually smaller, and in an alloy it also counts how the atoms share the space.", "Our own script averages the atoms' charges, and gives any maximum of the density on a bond between two like atoms of a non-metal or metalloid to those atoms.", "The values leave out spin–orbit coupling.", "The remaining notes are on the crystal's structure and ground state.", "Without spin–orbit coupling, the gap in r²SCAN+rVV10 of a compound of Pb, Bi or Po can be far wider than the real one, as it is in PbTe and Bi₂Te₃.", "With spin–orbit coupling a gap in r²SCAN+rVV10 is usually too narrow, so it needn't be nearer the real one than the gap without."], "values": {"mean_charges_e": {"Bi": 1.34, "Sc": 1.88, "S": -0.98}, "charges_of_unlike_sites_e": {"S1": -0.86, "S2": -0.9, "S3": -1.13, "S4": -1.03, "S5": -0.93, "S6": -1.04}, "mean_basin_volumes_Å3": {"Bi": 23.0, "Sc": 10.9, "S": 26.9}}, "structure": {"cell": {"a": 11.272, "b": 3.857, "c": 11.419, "beta": 103.52}, "sites": [["Bi", "2e", 0.088, 0.25, 0.1649], ["Bi", "2e", 0.3464, 0.25, 0.9143], ["Bi", "2e", 0.8039, 0.25, 0.5087], ["Sc", "2e", 0.4669, 0.25, 0.3221], ["S", "2e", 0.0372, 0.25, 0.3814], ["S", "2e", 0.0751, 0.25, 0.8961], ["S", "2e", 0.4037, 0.25, 0.5437], ["S", "2e", 0.5658, 0.25, 0.8749], ["S", "2e", 0.6855, 0.25, 0.2462], ["S", "2e", 0.7151, 0.25, 0.7014]], "relaxed_in": "r²SCAN+rVV10", "starting_structure": "a calculated one from the Alexandria database"}, "ground_state": {"method": "r²SCAN+rVV10", "program": "our DFT code", "energy_above_hull_meV_per_atom": 84, "magnetic_order": "none"}, "run_times": {"this_property": ["Our DFT code, r²SCAN+rVV10 single point with Bader charges (20 atoms, 90 k-points): 20 s on 16 vCPUs (AMD EPYC)."]}}